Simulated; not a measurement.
{"title": "Si₃H₈(g) + H* → SiH₃* + Si₂H₆(g), at a surface Si atom on H-covered Si₀.₇₅Ge₀.₂₅(001)-2×1, strained to the lattice of Si (−1.0%)", "sort": "exchange with a surface group", "process": "epitaxy on Si₀.₇₅Ge₀.₂₅ from the vapour, or its doping, pretreatment or contamination", "equation": "Si₃H₈(g) + H* → SiH₃* + Si₂H₆(g)", "surface": "H-covered Si₀.₇₅Ge₀.₂₅(001)-2×1, strained to the lattice of Si (−1.0%): rows of dimers, eight to a cell. Each dangling bond bears H. The site is a surface Si atom. In the equation, * marks a group on the surface.", "molecules": ["trisilane"], "series": [{"series": "exchange with a surface group, as the crystal changes (reaction: Si₃H₈(g) + H* → SiH₃* + Si₂H₆(g); face: (001)-2×1; cover of the other sites: H; strain: that of growth on Si; at a surface Si atom)", "what_changes": "the crystal", "here": "Si₀.₇₅Ge₀.₂₅"}, {"series": "exchange with a surface group, as the reaction changes (crystal: Si₀.₇₅Ge₀.₂₅; face: (001)-2×1; cover of the other sites: H; strain: that of growth on Si; at a surface Si atom)", "what_changes": "the reaction", "here": "Si₃H₈(g) + H* → SiH₃* + Si₂H₆(g)"}], "method": {"slab": "The slab has 7 atomic layers, and was built, before its strain, at the weighted mean of the r²SCAN+rVV10 lattice constants of Si and Ge. Its atoms are in one fixed random arrangement, apart from the site's, and other arrangements would give other values. Its lowest two layers are held, as is the underside's ending of H. The top's reconstruction and cover were chosen, and weren't tested against others. For this record DFT relaxed all but the 64 held atoms of the slab's 160 (Ge₂₇Si₈₅H₄₈), in a periodic cell of 15.37 by 15.37 Å at 90° (2.36 nm²) that is 27.5 Å high.", "dft": "Plane-wave PAW DFT in our DFT code, with a cutoff of 510 eV (around which the plane waves fade out), the single k-point (0.25, 0.25), Gaussian smearing of 0.02 eV and a dipole correction. Each gas is one molecule in a box, at the same cutoff. Structures were converged on r²SCAN+rVV10's own forces, to 0.03 eV/Å unless a doubt says otherwise, by our optimiser, in which a learned potential only chooses the next point. Each energy is then a single point with a search for lower electronic states, magnetic ones included. The values in HSE06-D3(BJ), rev-vdW-DF2, RPBE and ωB97M-V are such single points on r²SCAN+rVV10's structures, and not those methods' own minima or saddles. RPBE has no dispersion term, so can put a state that dispersion binds, as it does a large adsorbed molecule, far too high.", "search": "Paths were searched with the potential PET-MAD (PET-MAD-S 1.6, learned from r²SCAN without spin), with D3(BJ) added. From 2 choices of reacting atoms it relaxed 112 poses with the bonds half made, tried to climb from 16 of them to saddles, and drove the bonds from 10 other starts, and found 13 paths, repeats included. The choices were of these sorts: the two bonds swap partners; the molecule's Si atom gives one of its own H atoms to the leaving group, and takes the surface's. 3 of the lowest paths were then tried in DFT. The record gives one that runs downhill from the gas if there is one, and otherwise the lowest, preferring those without side reactions. Each saddle has a negative curvature in DFT, and was followed down on both sides. A lower path, or another reaction altogether, may exist. Any barrier between the gas and the path's start wasn't searched for in DFT.", "clusters": "A value “on a cluster” is the slab's in ωB97M-V, plus the named method's less ωB97M-V's on H18GeSi6, which is cut from each structure around the reacting atoms, with H on its 8 cut bonds. A gas is its own cluster. Those runs are our DFT code's, all-electron and scalar-relativistic, with the functionals in x2c-TZVPPall with added diffuse functions, and with no counterpoise correction. CCSD(T) is on restricted Hartree–Fock orbitals, with a frozen core and frozen natural orbitals, in x2c-TZVPPall, and MP2 adds the step to x2c-QZVPPall with diffuse functions, without extrapolating. Whatever the cluster leaves out, such as most of a molecule's binding by dispersion, stays the hybrid's. As a test of the cut, the change from r²SCAN+rVV10 to ωB97M-V in the barrier differs by 0.03 eV between cluster and slab, or 1% of that value.", "zero_point_terms": "They are harmonic, from the vibrations of 17 atoms at and around the reacting bonds, with all the others held. Each is for r²SCAN+rVV10's own states, and needn't suit a method whose value is between others.", "warnings": "The optimiser's points go through the program's interface for dynamics, which can warn of a trajectory's energy whenever the search jumps to an unrelated structure. A real change of electronic state at a given structure shows against its single point, and is then listed as a doubt."}, "known_errors": ["This sort of step hasn't been checked against measurements. Where 17 of our saddles' energies from the gas were set against experiments, mostly for small molecules on silicon and metals, r²SCAN+rVV10 was off by 0.38 eV on average (70% of their mean size), and too low in 16. On the same structures the error was 0.30 eV (55%) in rev-vdW-DF2, 0.28 eV (51%) in RPBE.", "In 94 random steps of this kind, a second search with two to four times the tries found a path more than 0.1 eV lower, or one with no barrier, in 6, where barriers averaged 1.0 eV. Six slower ones hadn't ended, and neither search can find a mechanism that wasn't among its routes.", "On our structures, mostly of non-metals, VASP's single points repeated 133 of r²SCAN+rVV10's barriers to 0.008 eV on average (1% of their mean size), and 159 reaction energies to 0.012 eV (1%). A finer k-mesh moved such values by under 0.01 eV on average (under 1%), and by 0.17 eV at most.", "Energies are electronic ones, extrapolated to no smearing, with no zero-point, thermal or entropy terms and no spin–orbit coupling. They hold for this slab and coverage, and the slab's size wasn't varied for this case."], "reacting_bonds": {"site_and_mechanism": "the molecule's Si atom gives one of its own H atoms to the leaving group, and takes the surface's", "bonds_to_form": ["Si162–Si11", "Si162–H159", "H163–Si161"], "bonds_to_break": ["Si162–Si161", "Si162–H163", "Si11–H159"]}, "outcome": "One saddle was found on the path.", "values": [{"quantity": "barrier", "definition": "The energy of the saddle less that of the adsorbed complex. The path itself starts 0.05 eV above the latter, and no barrier between those two was calculated.", "eV": {"r²SCAN+rVV10": 1.97, "CCSD(T) on a cluster": 2.12, "HSE06-D3(BJ)": 2.0, "rev-vdW-DF2": 1.8, "RPBE": 1.66, "ωB97M-V": 2.06}, "agreement": "The slab's 4 methods with dispersion span 0.26 eV, or 13% of r²SCAN+rVV10's value.", "zero_point_term_to_add_eV": {"r²SCAN+rVV10": -0.08}}, {"quantity": "saddle's energy from the gas", "definition": "The energy of the saddle less that of the reactants apart. It's negative where the saddle lies below the gas's level.", "eV": {"r²SCAN+rVV10": 1.54, "CCSD(T) on a cluster": 1.53, "HSE06-D3(BJ)": 1.33, "rev-vdW-DF2": 1.35, "RPBE": 2.1, "ωB97M-V": 1.45}, "agreement": "The slab's 4 methods with dispersion agree on the sign, and span 0.21 eV, or 14% of r²SCAN+rVV10's value. RPBE, without dispersion, has the same sign as r²SCAN+rVV10.", "zero_point_term_to_add_eV": {"r²SCAN+rVV10": -0.05}}, {"quantity": "reverse barrier", "definition": "The energy of the saddle less that of the path's end.", "eV": {"r²SCAN+rVV10": 2.02, "CCSD(T) on a cluster": 2.15, "HSE06-D3(BJ)": 2.03, "rev-vdW-DF2": 1.86, "RPBE": 1.92, "ωB97M-V": 2.06}, "agreement": "The slab's 4 methods with dispersion span 0.20 eV, or 10% of r²SCAN+rVV10's value.", "zero_point_term_to_add_eV": {"r²SCAN+rVV10": -0.08}}, {"quantity": "largest rise", "definition": "Each method's own largest rise from one state to a later one, between the reactants and the products, among the states that it calculated. In r²SCAN+rVV10 it's from the adsorbed complex to the saddle.", "eV": {"r²SCAN+rVV10": 1.97, "CCSD(T) on a cluster": 2.12, "HSE06-D3(BJ)": 2.0, "rev-vdW-DF2": 1.8, "RPBE": 2.1, "ωB97M-V": 2.06}, "agreement": "The slab's 4 methods with dispersion span 0.26 eV, or 13% of r²SCAN+rVV10's value.", "zero_point_term_to_add_eV": {"r²SCAN+rVV10": -0.08}}, {"quantity": "adsorption energy", "definition": "The energy of the adsorbed complex less that of the reactants apart. It's negative where the gas binds, before it reacts. Only places near the reacting sites were searched.", "eV": {"r²SCAN+rVV10": -0.43, "CCSD(T) on a cluster": -0.59, "HSE06-D3(BJ)": -0.67, "rev-vdW-DF2": -0.44, "RPBE": 0.44, "ωB97M-V": -0.61}, "agreement": "The slab's 4 methods with dispersion agree on the sign, and span 0.24 eV, or 56% of r²SCAN+rVV10's value. RPBE, without dispersion, has the opposite sign to r²SCAN+rVV10.", "zero_point_term_to_add_eV": {"r²SCAN+rVV10": 0.04}}, {"quantity": "reaction energy", "definition": "The energy of the products apart less that of the reactants apart. It's negative where the step releases energy. The surface after was relaxed from this path's end, and may not be in its lowest form.", "eV": {"r²SCAN+rVV10": -0.23, "CCSD(T) on a cluster": -0.28, "HSE06-D3(BJ)": -0.33, "rev-vdW-DF2": -0.26, "RPBE": -0.07, "ωB97M-V": -0.27}, "agreement": "The slab's 4 methods with dispersion agree on the sign, and span 0.10 eV, or 43% of r²SCAN+rVV10's value. RPBE, without dispersion, has the same sign as r²SCAN+rVV10.", "zero_point_term_to_add_eV": {"r²SCAN+rVV10": 0.0}}, {"quantity": "reaction energy before anything leaves", "definition": "The energy of the path's end less that of the reactants apart.", "eV": {"r²SCAN+rVV10": -0.48, "CCSD(T) on a cluster": -0.62, "HSE06-D3(BJ)": -0.7, "rev-vdW-DF2": -0.51, "RPBE": 0.17, "ωB97M-V": -0.61}, "agreement": "The slab's 4 methods with dispersion agree on the sign, and span 0.22 eV, or 46% of r²SCAN+rVV10's value. RPBE, without dispersion, has the opposite sign to r²SCAN+rVV10.", "zero_point_term_to_add_eV": {"r²SCAN+rVV10": 0.03}}, {"quantity": "desorption energy of what leaves", "definition": "The energy of the products apart less that of the path's end. It includes the surface's relaxation afterwards, and no barrier to it was searched for.", "eV": {"r²SCAN+rVV10": 0.25, "CCSD(T) on a cluster": 0.34, "HSE06-D3(BJ)": 0.38, "rev-vdW-DF2": 0.25, "RPBE": -0.25, "ωB97M-V": 0.35}, "agreement": "The slab's 4 methods with dispersion agree on the sign, and span 0.13 eV, or 52% of r²SCAN+rVV10's value. RPBE, without dispersion, has the opposite sign to r²SCAN+rVV10.", "zero_point_term_to_add_eV": {"r²SCAN+rVV10": -0.03}}], "rate_constants": {"about": "log₁₀ of rates in s⁻¹ over one saddle at one site, by harmonic transition-state theory. Each takes its method's energies, and r²SCAN+rVV10's quantum vibrations of the atoms that the zero-point terms cover, with those under 50 cm⁻¹ raised to that. The spread is that of the methods with dispersion. It isn't the whole error, since tunnelling, other paths, anharmonic motion and the other atoms' entropy are left out. None is given where a barrier is too low for the theory, or from a molecule that the method binds by under 3kT. They haven't been checked against measurements, and aren't rates of growth or etching.", "tables": [{"of": "From the gas over the saddle. It's for a free site and an ideal gas at 1 Torr, and holds while adsorbed molecules mostly desorb again. None is given where they would mostly fill the site.", "rates": [{"celsius": 400, "log10_per_second": {"r²SCAN+rVV10": -10.2, "CCSD(T) on a cluster": -10.1, "HSE06-D3(BJ)": -8.6, "rev-vdW-DF2": -8.8, "RPBE": -14.4, "ωB97M-V": -9.5}, "spread_in_decades": 1.6}, {"celsius": 600, "log10_per_second": {"r²SCAN+rVV10": -7.4, "CCSD(T) on a cluster": -7.4, "HSE06-D3(BJ)": -6.2, "rev-vdW-DF2": -6.4, "RPBE": -10.6, "ωB97M-V": -6.9}, "spread_in_decades": 1.2}, {"celsius": 800, "log10_per_second": {"r²SCAN+rVV10": -5.6, "CCSD(T) on a cluster": -5.6, "HSE06-D3(BJ)": -4.7, "rev-vdW-DF2": -4.8, "RPBE": -8.2, "ωB97M-V": -5.2}, "spread_in_decades": 0.9}, {"celsius": 1000, "log10_per_second": {"r²SCAN+rVV10": -4.4, "CCSD(T) on a cluster": -4.3, "HSE06-D3(BJ)": -3.6, "rev-vdW-DF2": -3.7, "RPBE": -6.6, "ωB97M-V": -4.0}, "spread_in_decades": 0.8}]}, {"of": "From the adsorbed complex over the saddle. The molecule can desorb instead, so this doesn't rank gases by how readily they react.", "rates": [{"celsius": 400, "log10_per_second": {"r²SCAN+rVV10": -1.2, "CCSD(T) on a cluster": -2.3, "HSE06-D3(BJ)": -1.4, "rev-vdW-DF2": 0.1, "RPBE": null, "ωB97M-V": -1.8}, "spread_in_decades": 2.4}, {"celsius": 600, "log10_per_second": {"r²SCAN+rVV10": 2.1, "CCSD(T) on a cluster": 1.3, "HSE06-D3(BJ)": 1.9, "rev-vdW-DF2": 3.1, "RPBE": null, "ωB97M-V": 1.6}, "spread_in_decades": 1.8}, {"celsius": 800, "log10_per_second": {"r²SCAN+rVV10": 4.2, "CCSD(T) on a cluster": 3.5, "HSE06-D3(BJ)": 4.0, "rev-vdW-DF2": 5.0, "RPBE": null, "ωB97M-V": 3.8}, "spread_in_decades": 1.5}, {"celsius": 1000, "log10_per_second": {"r²SCAN+rVV10": 5.6, "CCSD(T) on a cluster": 5.0, "HSE06-D3(BJ)": 5.5, "rev-vdW-DF2": 6.3, "RPBE": null, "ωB97M-V": 5.3}, "spread_in_decades": 1.3}]}, {"of": "Backwards from the path's end over the saddle. The molecule can desorb instead, so this doesn't rank gases by how readily they react.", "rates": [{"celsius": 400, "log10_per_second": {"r²SCAN+rVV10": -2.5, "CCSD(T) on a cluster": -3.5, "HSE06-D3(BJ)": -2.6, "rev-vdW-DF2": -1.3, "RPBE": null, "ωB97M-V": -2.8}, "spread_in_decades": 2.2}, {"celsius": 600, "log10_per_second": {"r²SCAN+rVV10": null, "CCSD(T) on a cluster": 0.1, "HSE06-D3(BJ)": 0.8, "rev-vdW-DF2": null, "RPBE": null, "ωB97M-V": 0.6}}, {"celsius": 800, "log10_per_second": {"r²SCAN+rVV10": null, "CCSD(T) on a cluster": 2.4, "HSE06-D3(BJ)": 2.9, "rev-vdW-DF2": null, "RPBE": null, "ωB97M-V": 2.8}}, {"celsius": 1000, "log10_per_second": {"r²SCAN+rVV10": null, "CCSD(T) on a cluster": null, "HSE06-D3(BJ)": 4.4, "rev-vdW-DF2": null, "RPBE": null, "ωB97M-V": null}}]}]}, "states": {"about": "All of these are r²SCAN+rVV10's, unless a key names another method. An atom's number is its place in the cell, and a bonded neighbour is any atom within about 1.3 times the sum of the covalent radii, which at a saddle can be a mere contact. Energies count from the surface before the step, with any arriving gas far away. An imaginary wavenumber is from DFT's curvature along a direction that the optimiser's model gave, so its size is a lower limit. Stiff vibrations are the harmonic ones above 1300 cm⁻¹, of the atoms around the reacting bonds alone. Bader's charges are left out where their basins were doubtful, and on a slab with covalent bonds between like atoms, where their signs can mislead. Löwdin's are on another scale, and are too positive by the electrons that their orbitals miss, as their mean shows. A slab's gap and edges are those of the whole thin slab at its k-points, surface states and underside included, so they aren't the material's own. Those points omit Γ, so they can overstate even the slab's gap, and serve only to compare states. Where a molecule has no bound empty level, its LUMO is a state of its box. The dipole is the whole cell's, and is positive where its positive end is on top.", "in_order": [{"state": "the surface before the step", "is": "a minimum", "lengths_Å": {"Si11–H159": 1.49}, "stiff_vibrations_per_cm": [2156, 2162], "bonded_neighbours_Å": {"Si11": "H159 1.49, Si27 2.34, Si12 2.40, Ge23 2.38", "H159": "Si11 1.49"}, "loewdin_charges_e": {"Si11": 0.17, "H159": -0.04, "mean of all atoms": 0.04}, "gap_eV": {"r²SCAN+rVV10": 1.97, "HSE06-D3(BJ)": 2.42}, "band_edges_from_the_vacuum_eV": {"r²SCAN+rVV10": {"highest_filled": -5.23, "lowest_empty": -3.26}, "HSE06-D3(BJ)": {"highest_filled": -5.46, "lowest_empty": -3.04}}, "dipole_e_Å": 0.23}, {"state": "the arriving gas", "is": "a molecule of Si₃H₈", "lengths_Å": {"H163–Si161": 3.19, "Si162–Si161": 2.34, "Si162–H163": 1.48}, "stiff_vibrations_per_cm": [2191, 2198, 2209, 2213, 2217, 2218, 2220, 2222], "bonded_neighbours_Å": {"Si161": "H171 1.49, H170 1.49, Si162 2.34, Si166 2.34", "Si162": "H163 1.48, H165 1.49, H164 1.49, Si161 2.34", "H163": "Si162 1.48"}, "loewdin_charges_e": {"Si161": 0.24, "Si162": 0.4, "H163": -0.06, "mean of all atoms": 0.05}, "homo_lumo_gap_eV": {"r²SCAN+rVV10": 6.35, "HSE06-D3(BJ)": 6.88}}, {"state": "the adsorbed complex", "is": "a minimum off the path, the lowest that was found with the gas whole, which may lie at another site", "energy_eV": -0.43, "lengths_Å": {"H163–Si161": 3.19, "Si162–Si161": 2.35, "Si162–H163": 1.49, "Si162–H159": 2.77, "Si161–H159": 2.82}, "bonded_neighbours_Å": {"H159": "Si11 1.49", "Si161": "H171 1.49, H170 1.49, Si166 2.34, Si162 2.35", "Si162": "H163 1.49, H165 1.49, H164 1.49, Si161 2.35", "H163": "Si162 1.49"}, "loewdin_charges_e": {"H159": -0.08, "Si161": 0.22, "Si162": 0.38, "H163": -0.06, "mean of all atoms": 0.04}, "gap_eV": {"r²SCAN+rVV10": 1.97, "HSE06-D3(BJ)": 2.42}, "dipole_e_Å": 0.19}, {"state": "the path's start", "is": "a minimum", "energy_eV": -0.38, "lengths_Å": {"Si162–Si11": 4.12, "Si162–H159": 2.96, "H163–Si161": 3.18, "Si162–Si161": 2.34, "Si162–H163": 1.49, "Si11–H159": 1.49}}, {"state": "the saddle", "is": "a saddle", "energy_eV": 1.54, "lengths_Å": {"Si162–Si11": 3.44, "Si162–H159": 2.05, "H163–Si161": 1.57, "Si162–Si161": 3.05, "Si162–H163": 1.73, "Si11–H159": 1.53}, "angles_deg": {"Si161–Si162–Si11": 152, "H163–Si162–Si11": 170, "H159–Si11–Si162": 19, "Si161–Si162–H159": 164, "H163–Si162–H159": 174, "Si11–H159–Si162": 146, "Si162–Si161–H163": 24, "Si162–H163–Si161": 134}, "imaginary_wavenumber_per_cm": 56, "bonded_neighbours_Å": {"Si11": "H159 1.53, Si27 2.33, Si12 2.40, Ge23 2.38", "H159": "Si11 1.53", "Si161": "H170 1.48, H171 1.49, H163 1.57, Si166 2.34", "Si162": "H165 1.52, H164 1.52, H163 1.73", "H163": "Si161 1.57, Si162 1.73"}, "loewdin_charges_e": {"Si11": 0.21, "H159": -0.07, "Si161": 0.47, "Si162": 0.1, "H163": -0.07, "mean of all atoms": 0.04}, "gap_eV": {"r²SCAN+rVV10": 1.94, "HSE06-D3(BJ)": 2.4}, "dipole_e_Å": 0.26}, {"state": "the path's end", "is": "a minimum", "energy_eV": -0.48, "lengths_Å": {"Si162–Si11": 2.33, "Si162–H159": 1.49, "H163–Si161": 1.48, "Si162–Si161": 4.12, "Si162–H163": 3.61, "Si11–H159": 3.14}, "bonded_neighbours_Å": {"Si11": "Si162 2.33, Si27 2.34, Si12 2.40, Ge23 2.39", "H159": "Si162 1.49", "Si161": "H163 1.48, H171 1.49, H170 1.49, Si166 2.34", "Si162": "H165 1.49, H164 1.49, H159 1.49, Si11 2.33", "H163": "Si161 1.48"}, "loewdin_charges_e": {"Si11": 0.03, "H159": -0.06, "Si161": 0.38, "Si162": 0.4, "H163": -0.07, "mean of all atoms": 0.04}, "gap_eV": {"r²SCAN+rVV10": 1.96, "HSE06-D3(BJ)": 2.41}, "dipole_e_Å": 0.22}, {"state": "the surface after the step", "is": "a minimum", "lengths_Å": {"Si162–Si11": 2.33, "Si162–H159": 1.49, "Si11–H159": 3.16}, "stiff_vibrations_per_cm": [2153, 2198, 2208, 2211], "bonded_neighbours_Å": {"Si11": "Si162 2.33, Si27 2.34, Si12 2.40, Ge23 2.39", "H159": "Si162 1.49", "Si162": "H164 1.49, H159 1.49, H165 1.49, Si11 2.33"}, "loewdin_charges_e": {"Si11": 0.03, "H159": -0.07, "Si162": 0.41, "mean of all atoms": 0.04}, "gap_eV": {"r²SCAN+rVV10": 1.96, "HSE06-D3(BJ)": 2.41}, "band_edges_from_the_vacuum_eV": {"r²SCAN+rVV10": {"highest_filled": -5.23, "lowest_empty": -3.27}, "HSE06-D3(BJ)": {"highest_filled": -5.47, "lowest_empty": -3.05}}, "dipole_e_Å": 0.22}, {"state": "the leaving gas", "is": "a molecule of Si₂H₆", "lengths_Å": {"H163–Si161": 1.48}, "stiff_vibrations_per_cm": [2208, 2215, 2216, 2216, 2225, 2226], "bonded_neighbours_Å": {"Si161": "H163 1.48, H170 1.48, H171 1.48, Si166 2.34", "H163": "Si161 1.48"}, "loewdin_charges_e": {"Si161": 0.4, "H163": -0.07, "mean of all atoms": 0.05}, "homo_lumo_gap_eV": {"r²SCAN+rVV10": 7.19, "HSE06-D3(BJ)": 7.49}}]}, "structures": {"about": "Positions in Å of the reacting groups and the atoms that hold them, with the vacuum along +z. The slab is periodic in its plane, so two bonded atoms may be printed a cell apart. The minima and saddles are r²SCAN+rVV10's.", "the path's start": "Si11 8.46 7.75 15.18; Si12 10.86 7.70 15.14; Ge23 7.80 5.80 13.97; Si27 7.84 9.62 13.92; H159 7.96 7.79 16.58; Si161 4.25 5.19 19.31; Si162 5.90 6.23 18.01; H163 7.25 5.80 18.45; H164 5.73 5.90 16.57; H165 5.80 7.70 18.17; Si166 2.11 5.97 18.79; H167 1.07 5.29 19.60; H168 2.03 7.44 19.04; H169 1.81 5.74 17.35; H170 4.31 3.72 19.14; H171 4.53 5.50 20.74", "the saddle": "Si11 8.43 7.74 15.14; Si12 10.84 7.69 15.15; Ge23 7.80 5.78 13.96; Si27 7.82 9.63 13.91; H159 7.93 7.72 16.59; Si161 4.67 5.11 19.45; Si162 6.84 6.70 18.00; H163 6.03 5.90 19.31; H164 6.10 5.86 16.97; H165 5.81 7.82 18.01; Si166 2.64 6.10 18.88; H167 1.59 5.49 19.75; H168 2.68 7.56 19.13; H169 2.28 5.83 17.47; H170 4.91 3.81 18.80; H171 4.73 4.93 20.92", "the path's end": "Si11 8.45 7.75 15.18; Si12 10.85 7.70 15.13; Ge23 7.80 5.80 13.97; Si27 7.85 9.62 13.91; H159 8.46 9.06 18.04; Si161 4.62 5.75 18.98; Si162 7.69 7.97 17.38; H163 4.78 7.17 19.35; H164 7.88 6.72 18.15; H165 6.25 8.33 17.39; Si166 2.35 5.21 18.86; H167 2.14 3.74 18.82; H168 1.65 5.75 20.05; H169 1.75 5.81 17.65; H170 5.30 5.52 17.68; H171 5.30 4.91 20.01"}, "run_times": ["relaxations with the learned potential PET-MAD and D3(BJ) (160 atoms): 39 s on 8 vCPUs (AMD EPYC).", "search for the step's paths with the learned potential PET-MAD and D3(BJ) (171 atoms): 3,448 s on 16 vCPUs (Intel Xeon).", "r²SCAN+rVV10 relaxation in our DFT code, with the learned potential PET-MAD choosing the steps, 5 runs (160 to 171 atoms): 57 to 210 s each on 16 vCPUs (AMD EPYC, Intel Xeon).", "r²SCAN+rVV10 single point in our DFT code, with a search for lower electronic states, 8 runs (160 to 171 atoms): 107 to 215 s each on 16 vCPUs (AMD EPYC, Intel Xeon).", "r²SCAN+rVV10 relaxation of a molecule in our DFT code, with the learned potential PET-MAD choosing the steps, 2 runs (8 to 11 atoms): 22 to 34 s each on 8 vCPUs (AMD EPYC).", "r²SCAN+rVV10 single point of a molecule in our DFT code, with a search for lower electronic states, 2 runs (8 to 11 atoms): 31 to 34 s each on 8 vCPUs (AMD EPYC).", "r²SCAN+rVV10 search for saddles and their ends in our DFT code, with the learned potential PET-MAD choosing the steps (171 atoms): 5,459 s on 16 vCPUs (Intel Xeon).", "rev-vdW-DF2 single point of a molecule in our DFT code, with a search for lower electronic states, 2 runs (8 to 11 atoms): 13 to 26 s each on 8 vCPUs (AMD EPYC).", "RPBE single point of a molecule in our DFT code, with a search for lower electronic states, 2 runs (8 to 11 atoms): 8 to 12 s each on 8 vCPUs (AMD EPYC).", "HSE06-D3(BJ) single point of a molecule in our DFT code, with a search for lower electronic states, 2 runs (8 to 11 atoms): 27 to 28 s each on 8 vCPUs (AMD EPYC).", "ωB97M-V single point of a molecule in our DFT code, with a search for lower electronic states, 2 runs (8 to 11 atoms): 118 to 120 s each on 8 vCPUs (AMD EPYC, Intel Xeon).", "rev-vdW-DF2 single point in our DFT code, with a search for lower electronic states (160 atoms): 71 s on 16 vCPUs (AMD EPYC).", "RPBE single point in our DFT code, with a search for lower electronic states (160 atoms): 63 s on 16 vCPUs (AMD EPYC).", "HSE06-D3(BJ) single point in our DFT code, with a search for lower electronic states (160 atoms): 27 s on one H200.", "ωB97M-V single point in our DFT code, with a search for lower electronic states (160 atoms): 88 s on one H200.", "rev-vdW-DF2 single points on 4 structures in our DFT code, with a search for lower electronic states (171 atoms): 499 s on 16 vCPUs (AMD EPYC).", "RPBE single points on 4 structures in our DFT code, with a search for lower electronic states (171 atoms): 375 s on 16 vCPUs (AMD EPYC).", "HSE06-D3(BJ) single points on 4 structures in our DFT code, with a search for lower electronic states (171 atoms): 116 s on one H200.", "ωB97M-V single points on 4 structures in our DFT code, with a search for lower electronic states (171 atoms): 360 s on one H200.", "r²SCAN+rVV10 force constants by finite differences in our DFT code, 5 runs (160 to 171 atoms): 455 to 3,337 s each on 16 vCPUs (AMD EPYC, Intel Xeon).", "r²SCAN+rVV10 force constants by finite differences in our DFT code, 2 runs (8 to 11 atoms): 196 to 328 s each on 8 vCPUs (AMD EPYC).", "single points of a molecule or a capped cluster in HSE06-D3(BJ), ωB97M-V, r²SCAN+rVV10, in a triple-zeta basis, in our DFT code, 7 runs (8 to 25 atoms): 5 to 31 s each on 8 vCPUs (AMD EPYC).", "CCSD(T) of a molecule or a capped cluster in a triple-zeta basis, with MP2 in a quadruple-zeta one, in our DFT code, 3 runs (8 to 14 atoms): 10 to 32 s each on 8 vCPUs (AMD EPYC).", "CCSD(T) of a molecule or a capped cluster in a triple-zeta basis, with MP2 in a quadruple-zeta one, in our DFT code, 4 runs (17 to 25 atoms): 48 to 290 s each on 16 vCPUs (AMD EPYC, Intel Xeon)."]}